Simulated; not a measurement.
{"reaction": "[TiO(OH)₄]²⁻ + HF ⇌ [TiOF(OH)₃]²⁻ + H₂O", "what": "Exchange of hydroxide, oxide or water for HF, to give Ti(IV) with 1 × fluoride, at a net charge of −2", "ligand": {"name": "fluoride", "as_a_neutral_molecule": "HF", "SMILES_without_its_movable_protons,_and_with_its_donors_numbered": "[F-:1]"}, "about": "An equilibrium in water at 25 °C and infinite dilution, of the sort that decides what wet etches, cleans and polishes dissolve and keep in solution. A complex here has one central atom, and is given in its lowest form found, with whatever number of bound waters that has. Ions and ligands are crossed to fill series, so many of these species would really precipitate, polymerise or react further, or form too slowly to be seen, and none of that is considered.", "series": ["Exchange of hydroxide, oxide or water for HF, to give M(IV) with 1 × fluoride, at a net charge of −2", "Exchange of hydroxide, oxide or water for L, with a charge of 0, to give Ti(IV) with 1 × L, at a net charge of −2", "Exchange of hydroxide, oxide or water for HF, to give Ti(IV) with n × fluoride, at a net charge of −2", "Exchange of hydroxide, oxide or water for HF, to give Ti(IV) with 1 × fluoride, at a net charge of q"], "method": {"solvent": "There are two models of the water, both inside a continuum. The fuller one gives each solute 12 explicit outer waters, beyond any that are bound to its centre. The other has no outer waters. The continuum has no hydrogen bonds, and hydrates small or highly charged ions too weakly, so without outer waters a reaction that neutralises charge is often too favourable by many powers of ten.", "structures": "The learned potential OrbMol-v2, with a cheap continuum and corrections from DFT, searched the number of bound waters, the donors, the protons' places, the shape and the conformation. The lowest forms were then relaxed in B3LYP-D4 by PySCF, in C-PCM water with SMD's radii, with def2-SVP on H to F, def2-TZVP on heavier atoms (less the main groups' f functions), and diffuse functions on N, chalcogens and halogens. They were ranked by their free energy in ωB97M-V, the main method, less 8 kJ/mol for each bound water, which is our estimate of its gain from outer waters. The lowest was given outer waters, as were any close second and any likely form with one or two more bound waters, which may last only among outer ones. The lowest of those was then taken, by that method and the potential's vibrations, or by DFT's own where those were in doubt. It's used in every method. The model with no outer waters uses the form from which that cluster was begun, which needn't be its own lowest. Except under its clusters, a species is described below as it is with no outer waters.", "outer_waters": "The learned potential searched about 250 arrangements of the outer waters on that form, and B3LYP-D4 relaxed the whole of the likeliest cluster in which the solute keeps its protons and ligands. Its vibrations are from one-sided differences of DFT's forces, less the potential's estimate of their anharmonic error. A solute X has the chemical potential of X(H₂O)₁₂, less that of (H₂O)₁₂ at a twelfth of the liquid's concentration. One minimum so stands for the liquid's many arrangements. Bound waters may come off as it relaxes, which leaves more than 12 outer ones, and those further ones are subtracted at water's own chemical potential. The solute's conformation isn't searched again among the waters, so it may keep an inner hydrogen bond that they would really open. A free ligand, or an ion with only water's ligands, usually has the mean of two or three independent searches. Any CCSD(T) value with outer waters is ωB97M-V's, plus what CCSD(T) changes in the reaction without them, in which each proton is for this counted as H₃O⁺ less H₂O. There is none if a species has another form among the waters.", "free_energies": "All methods share the terms for nuclear motion: a rigid rotor with B3LYP-D4's unscaled harmonic vibrations, from differences of its forces, with Grimme's free-rotor entropy for modes under about 100 cm⁻¹. Small imaginary wavenumbers, which waters' nearly free turns often give, count as real. The terms include the spin's multiplicity and the symmetry number, which for a complex and its clusters is that of its donors on the nearest ideal polyhedron, halved if it's chiral and its ligand isn't. A linear complex has the whole molecule's, if that is larger. Other forms, conformers and orbital degeneracy aren't counted. Solutes are at 1 mol/L, and water is the pure liquid.", "stand_ins": "So it searched again, with a closed-shell element standing in for the centre, for the forms and outer waters of [TiO(OH)₄]²⁻, and for the forms and outer waters of [TiOF(OH)₃]²⁻. DFT relaxed both results with the real element, and the second was taken if it was clearly lower or a new form.", "energies": "Final energies are single points by PySCF, in the def2-TZVPD basis with density fitting, in SMD's continuum of water at 25 °C, with SMD18's radii for Br and I and at least 2 Å for each metal. Elements past Kr have def2's scalar-relativistic core potentials, and there is no other relativity, no spin–orbit coupling and no counterpoise correction. The second continuum is C-PCM, with 1.2 times the van der Waals radii (1.32 Å for H, and at least 2.4 Å for metals) and no surface tensions. The values in a vacuum are on the same structures. There most ions with two or more negative charges don't bind their last electrons, which only the basis holds in. CCSD(T) is a composite estimate of its basis limit in a vacuum, with ωB97M-V's solvation energy added: Hartree–Fock in quadruple zeta, MP2's correlation extrapolated from triple and quadruple zeta (both by PySCF), and Psi4's DLPNO-CCSD(T) less its local MP2 in triple zeta, with its normal cut-offs, but for a tight one on pairs and looser ones on triples. The bases are jun-cc-pV(n+d)Z for H, B to F and Al to Cl, cc-pwCVnZ for the d block, and aug-cc-pwCVnZ less its highest diffuse shell for the heavier p block, with core potentials from Cu on. The d block's outer cores and the heavier p block's d shells are correlated, and other cores are frozen. On 14 small reactions of ours, the local approximation was 0.014 eV (0.6% of their mean size) from canonical CCSD(T) on average, and at most 0.04 eV (3%), and bound every complex a little too weakly. The local approximation can err more for a metal's oxo ions than for other species. On seven such reactions it was within 0.04 eV of canonical CCSD(T) for four, and off by 1.0, 2.2 and 2.3 powers of ten for the rest, the last being for HMnO₄'s pKa with no outer waters, which it puts at −2.0 against the canonical −4.3 (about 50% off).", "water": "With outer waters, a water molecule's chemical potential is the step from (H₂O)₁₂ to (H₂O)₁₃, by the means of about 16 searches of each. Without them, it's that of one molecule in the continuum, at 55.34 mol/L.", "properties": "Charges, spins and Wiberg's bond orders are of ωB97M-V's orbitals in SMD, in intrinsic atomic orbitals that are built on the free atoms' Hartree–Fock orbitals. The frontier levels are that calculation's too, where the lowest empty one is often a diffuse state, and the dipole is about the centre of mass.", "tests": "Of 464 species that were searched again with twice the starts, 13 came out over 14 kJ/mol lower with outer waters, which is 2.5 powers of ten in a constant, and 13 as much higher. The largest fall was 25 kJ/mol. Of 925 searches of outer waters on ions that had several, 1 ended over 25 kJ/mol above their middle one, or the lower of two. Such a stray is left out, but wouldn't be noticed in a complex with a ligand, which nearly always has only one. In 189 reactions with no outer waters, ωB97M-V/def2-QZVPPD was 2.9 kJ/mol from the main method on average (4.2% of their free energies' mean size). In 189 reactions with no outer waters, ωB97M-V by Psi4 was 0.9 kJ/mol from the main method on average (1.3% of their free energies' mean size).", "runs": "The runs below include those on rival forms, whose warnings needn't apply to the forms that are used."}, "results": [{"model": "with 12 outer waters", "equation": "[TiO(OH)₄]²⁻ + HF ⇌ [TiOF(OH)₃]²⁻ + H₂O", "known_error": "We found too few measured constants of this sort to check it. As a rough guide, this is the check of our binding constants. Against 553 binding constants that were measured, or follow from measured constants, ωB97M-V's values with 12 outer waters were 2.5 powers of ten off on average (50% of their mean size), with a mean error of +1.8.", "scatter": "Independent searches of one solute's outer waters scatter by about 6 kJ/mol, which here is a standard deviation of about 1.4 in the value.", "log₁₀ K of exchange": {"ωB97M-V": 8.8, "PBE0-D3(BJ)": 8.5, "r²SCAN-D4": 7.5, "CCSD(T)": 8.4}, "agreement": "The 4 methods agree in sign, and span 1.3, or 15% of ωB97M-V's value. They share the structures and the model of the water, whose errors aren't in that spread."}, {"model": "with no outer waters", "equation": "[TiO(OH)₄]²⁻ + HF ⇌ [TiOF(OH)₃]²⁻ + H₂O", "known_error": "We found too few measured constants of this sort to check it. As a rough guide, this is the check of our binding constants. Against 553 binding constants that were measured, or follow from measured constants, ωB97M-V's values with no outer waters were 9.3 powers of ten off on average (185% of their mean size), with a mean error of +9.3.", "log₁₀ K of exchange": {"ωB97M-V": 13.1, "PBE0-D3(BJ)": 13.1, "r²SCAN-D4": 13.5, "LC-ωPBE-D3(BJ)": 13.6, "CCSD(T)": 12.7}, "agreement": "The 5 methods agree in sign, and span 0.9, or 7% of ωB97M-V's value. They share the structures and the model of the water, whose errors aren't in that spread.", "in_another_continuum": {"ωB97M-V in C-PCM": 14.3}}], "free_energy's_parts_kJ_per_mol": {"ωB97M-V energy in a vacuum": -85.8, "ωB97M-V SMD solvation": 2.4, "B3LYP-D4 nuclear motion, with spin and symmetry": 8.6, "total with no outer waters": -74.8, "ωB97M-V change to the model with outer waters": 24.5, "total with 12 outer waters": -50.3}, "species": [{"species": "[TiO(OH)₄]²⁻", "spin": "singlet", "coordination_number": 5, "shape": "distorted square pyramidal", "bonds_to_the_centre": [{"donor": "O", "B3LYP-D4_lengths_Å": [1.699], "ωB97M-V_bond_orders": [1.61]}, {"donor": "OH", "B3LYP-D4_lengths_Å": [1.986, 1.986, 1.986, 1.987], "ωB97M-V_bond_orders": [0.59, 0.59, 0.59, 0.59]}], "ωB97M-V_charges_e": {"Ti": 1.4, "OH, on average": -0.62, "O": -0.92}, "most_positive_proton": {"on": "O", "ωB97M-V_charge_e": 0.368, "B3LYP-D4_bond_length_Å": 0.968}, "ωB97M-V_levels_eV": {"highest filled": -9.568, "lowest empty": 0.931}, "ωB97M-V_dipole_D": 0.62, "ωB97M-V_SMD_solvation_energy_kJ_per_mol": -952.8, "CCSD_T1_diagnostic": 0.0246, "B3LYP-D4_zero_point_energy_kJ_per_mol": 137.0, "symmetry_number": 4, "searched": {"relaxations by the learned potential": 528, "constitutions ranked by DFT": 25, "forms that DFT began to relax": 16}, "other_forms": [{"form": "[Ti(OH)₆]²⁻", "spin": "singlet", "shape": "octahedral", "donors": {"OH": 6}, "free_energy_above_it_with_no_outer_waters_kJ_per_mol": {"ωB97M-V": 21.9, "PBE0-D3(BJ)": 25.0, "r²SCAN-D4": 15.3, "LC-ωPBE-D3(BJ)": 30.5}}, {"form": "[TiO₂(OH)₂]²⁻", "spin": "singlet", "shape": "tetrahedral", "donors": {"OH": 2, "O": 2}, "free_energy_above_it_with_no_outer_waters_kJ_per_mol": {"ωB97M-V": 20.9, "PBE0-D3(BJ)": 13.7, "r²SCAN-D4": 19.2, "LC-ωPBE-D3(BJ)": 15.7}}], "forms_compared_with_outer_waters": {"about": "Each is from its own search, and as DFT left it. Their free energies are by ωB97M-V and the learned potential's vibrations, and are unsure by about 10 kJ/mol. ", "forms": [{"form": "[TiO(OH)₄]²⁻", "spin": "singlet", "shape": "square pyramidal", "donors": {"OH": 4, "O": 1}, "free_energy_kJ_per_mol": 0}, {"form": "[Ti(OH)₆]²⁻", "spin": "singlet", "shape": "octahedral", "donors": {"OH": 6}, "free_energy_kJ_per_mol": 19}]}, "its_clusters_with_outer_waters": [{"hydrogen_bonds_given_to_the_outer_waters": 1, "hydrogen_bonds_taken_from_them": 8, "ωB97M-V_charge_on_them_e": -0.67, "B3LYP-D4_bonds_to_the_centre_Å": {"O": [1.688], "OH": [1.976, 1.983, 1.992, 2.008]}, "ωB97M-V_chemical_potential_less_that_with_no_outer_waters_kJ_per_mol": -42.1}, {"hydrogen_bonds_given_to_the_outer_waters": 4, "hydrogen_bonds_taken_from_them": 10, "ωB97M-V_charge_on_them_e": -0.76, "B3LYP-D4_bonds_to_the_centre_Å": {"O": [1.701], "OH": [1.979, 1.98, 1.982, 1.982]}, "ωB97M-V_chemical_potential_less_that_with_no_outer_waters_kJ_per_mol": -54.4}]}, {"species": "HF", "spin": "singlet", "most_positive_proton": {"on": "F", "ωB97M-V_charge_e": 0.511, "B3LYP-D4_bond_length_Å": 0.936}, "ωB97M-V_most_negative_donor's_charge_e": -0.51, "ωB97M-V_levels_eV": {"highest filled": -14.327, "lowest empty": 2.126}, "ωB97M-V_dipole_D": 2.17, "ωB97M-V_SMD_solvation_energy_kJ_per_mol": -17.9, "CCSD_T1_diagnostic": 0.01, "B3LYP-D4_zero_point_energy_kJ_per_mol": 23.4, "symmetry_number": 1, "searched": {"relaxations by the learned potential": 88, "constitutions ranked by DFT": 1, "forms that DFT began to relax": 1}, "its_clusters_with_outer_waters": [{"hydrogen_bonds_given_to_the_outer_waters": 1, "hydrogen_bonds_taken_from_them": 2, "ωB97M-V_charge_on_them_e": 0.17, "ωB97M-V_chemical_potential_less_that_with_no_outer_waters_kJ_per_mol": -12.1}, {"hydrogen_bonds_given_to_the_outer_waters": 1, "hydrogen_bonds_taken_from_them": 1, "ωB97M-V_charge_on_them_e": 0.16, "ωB97M-V_chemical_potential_less_that_with_no_outer_waters_kJ_per_mol": -9.1}, {"hydrogen_bonds_given_to_the_outer_waters": 1, "hydrogen_bonds_taken_from_them": 2, "ωB97M-V_charge_on_them_e": 0.17, "ωB97M-V_chemical_potential_less_that_with_no_outer_waters_kJ_per_mol": -8.6}]}, {"species": "[TiOF(OH)₃]²⁻", "spin": "singlet", "coordination_number": 5, "shape": "distorted square pyramidal", "opposite_each_other": ["F and OH"], "bonds_to_the_centre": [{"donor": "F", "B3LYP-D4_lengths_Å": [1.942], "ωB97M-V_bond_orders": [0.51]}, {"donor": "O", "B3LYP-D4_lengths_Å": [1.696], "ωB97M-V_bond_orders": [1.62]}, {"donor": "OH", "B3LYP-D4_lengths_Å": [1.972, 1.976, 1.978], "ωB97M-V_bond_orders": [0.6, 0.61, 0.59]}], "ωB97M-V_charges_e": {"Ti": 1.42, "F": -0.67, "OH, on average": -0.61, "O": -0.91}, "most_positive_proton": {"on": "O", "ωB97M-V_charge_e": 0.371, "B3LYP-D4_bond_length_Å": 0.968}, "ωB97M-V_levels_eV": {"highest filled": -9.659, "lowest empty": 0.927}, "ωB97M-V_dipole_D": 2.28, "ωB97M-V_SMD_solvation_energy_kJ_per_mol": -937.5, "CCSD_T1_diagnostic": 0.0245, "B3LYP-D4_zero_point_energy_kJ_per_mol": 109.4, "symmetry_number": 1, "searched": {"relaxations by the learned potential": 396, "constitutions ranked by DFT": 21, "forms that DFT began to relax": 13}, "other_forms": [{"form": "[TiF(OH)₅]²⁻", "spin": "singlet", "shape": "octahedral", "donors": {"F": 1, "OH": 5}, "free_energy_above_it_with_no_outer_waters_kJ_per_mol": {"ωB97M-V": 22.4, "PBE0-D3(BJ)": 26.1, "r²SCAN-D4": 16.9, "LC-ωPBE-D3(BJ)": 31.1}}], "B3LYP-D4_harmonic_wavenumbers_cm⁻¹": "74 142 171 222 246 258 268 281 292 298 401 471 502 523 610 615 632 862 3806 3806 3815", "B3LYP-D4_atoms_Å": "Ti 0.000 0.000 0.000; F -0.830 -0.231 1.741; O -0.166 -1.961 -0.132; O -1.118 1.623 -0.165; O 0.014 -0.031 -1.976; O 1.580 0.457 0.413; H 0.175 -2.315 -0.965; H -1.348 1.989 0.701; H 0.265 0.814 -2.376", "forms_compared_with_outer_waters": {"about": "Each is from its own search, and as DFT left it. Their free energies are by ωB97M-V and the learned potential's vibrations, and are unsure by about 10 kJ/mol. ", "forms": [{"form": "[TiOF(OH)₃]²⁻", "spin": "singlet", "shape": "trigonal bipyramidal", "donors": {"F": 1, "OH": 3, "O": 1}, "free_energy_kJ_per_mol": 0}, {"form": "[TiOF(OH)₃(H₂O)]²⁻", "spin": "singlet", "shape": "octahedral", "donors": {"F": 1, "OH": 3, "O": 1, "H₂O": 1}, "free_energy_kJ_per_mol": 19}]}, "its_clusters_with_outer_waters": [{"hydrogen_bonds_given_to_the_outer_waters": 2, "hydrogen_bonds_taken_from_them": 8, "ωB97M-V_charge_on_them_e": -0.59, "B3LYP-D4_bonds_to_the_centre_Å": {"F": [1.952], "O": [1.687], "OH": [1.961, 1.968, 1.992]}, "ωB97M-V_chemical_potential_less_that_with_no_outer_waters_kJ_per_mol": -42.7}], "the_first_cluster's_B3LYP-D4_atoms_Å": "Ti 0.000 0.000 0.000; F -0.072 0.026 1.950; O -0.216 -1.944 0.218; O -1.140 1.628 0.133; O -0.666 -0.212 -1.832; O 1.608 0.422 -0.287; H -0.144 -2.444 -0.615; H -1.085 2.048 1.004; H -0.316 0.438 -2.478; O -3.918 3.459 -2.091; H -3.946 2.657 -1.512; H -4.229 3.151 -2.956; O -0.523 -2.799 -2.619; H -1.441 -3.085 -2.434; H -0.545 -1.822 -2.443; O -3.228 -3.250 -1.793; H -3.874 -3.960 -1.920; H -3.131 -3.133 -0.808; O -2.277 0.057 3.486; H -1.466 0.041 2.929; H -3.006 -0.116 2.854; O 0.677 -3.402 2.281; H -0.119 -3.596 2.797; H 0.350 -2.854 1.515; O 2.677 -0.955 -2.399; H 1.934 -1.486 -2.719; H 2.297 -0.450 -1.635; O -3.726 1.223 -0.478; H -2.772 1.383 -0.225; H -3.662 0.554 -1.208; O -3.239 -0.532 -2.500; H -3.397 -1.482 -2.312; H -2.271 -0.411 -2.286; O -2.750 -2.735 0.807; H -1.831 -2.388 0.655; H -3.288 -1.956 1.070; O -1.096 3.451 -1.838; H -1.075 2.800 -1.082; H -2.054 3.541 -2.034; O 0.191 1.832 -3.596; H -0.304 2.487 -3.037; H -0.299 1.790 -4.431; O -4.242 -0.491 1.551; H -4.155 0.174 0.816; H -5.189 -0.563 1.741"}], "run_times": ["a search by a learned potential (OrbMol-v2, with a cheap continuum), with single points by B3LYP-D4 in C-PCM water in PySCF, 4 runs (2 to 13 atoms): 18 to 83 s each on 8 vCPUs (AMD EPYC).", "relaxation of the likeliest forms by B3LYP-D4 in C-PCM water, in PySCF, 7 runs (12 to 16 atoms): 66 to 317 s each on 8 vCPUs (AMD EPYC, Intel Xeon).", "a search by a learned potential (OrbMol-v2, with a cheap continuum), with single points and forces by B3LYP-D4 in C-PCM water in PySCF, 2 runs (15 to 16 atoms): 156 to 226 s each on 8 vCPUs (AMD EPYC).", "a search by a learned potential (OrbMol-v2, with a cheap continuum and a closed-shell stand-in for the centre), with single points by B3LYP-D4 in C-PCM water in PySCF (13 atoms): 100 s on 8 vCPUs (Intel Xeon).", "a search by a learned potential (OrbMol-v2, with a cheap continuum and a closed-shell stand-in for the centre), with single points and forces by B3LYP-D4 in C-PCM water in PySCF, 2 runs (15 to 16 atoms): 214 to 218 s each on 8 vCPUs (AMD EPYC).", "relaxation of the likeliest forms by B3LYP-D4 in C-PCM water, in PySCF, 2 runs (2 to 3 atoms): 16 to 17 s each on 4 vCPUs (AMD EPYC).", "vibrations by B3LYP-D4 in C-PCM water, in PySCF, 6 runs (2 to 12 atoms): 5 to 391 s each on 4 vCPUs (AMD EPYC).", "def2-TZVPD single points in PySCF, in four functionals in SMD water, and in ωB97M-V also in C-PCM and a vacuum, 11 runs (2 to 13 atoms): 9 to 350 s each on 4 vCPUs (AMD EPYC, Intel Xeon).", "vibrations by B3LYP-D4 in C-PCM water, in PySCF (13 atoms): 153 s on 16 vCPUs (AMD EPYC).", "a search for forms with more bound waters by a learned potential (OrbMol-v2, with a cheap continuum), with single points by B3LYP-D4 in C-PCM water in PySCF, 2 runs (15 to 16 atoms): 36 to 51 s each on 8 vCPUs (AMD EPYC, Intel Xeon).", "a search of outer waters by a learned potential (OrbMol-v2, with a cheap continuum), 9 runs (38 to 49 atoms): 374 to 901 s each on 32 vCPUs (AMD EPYC, Intel Xeon).", "relaxation with outer waters by B3LYP-D4 in C-PCM water, in PySCF, 15 runs (38 to 49 atoms): 313 to 1,557 s each on 16 vCPUs (AMD EPYC, Intel Xeon).", "a search of outer waters by a learned potential (OrbMol-v2, with a cheap continuum), with a closed-shell stand-in for the centre, 6 runs (45 to 49 atoms): 797 to 1,420 s each on 32 vCPUs (AMD EPYC, Intel Xeon).", "def2-TZVPD single points in PySCF, in three functionals in SMD water, 6 runs (45 to 49 atoms): 683 to 1,039 s each on 16 vCPUs (AMD EPYC).", "vibrations with outer waters by B3LYP-D4 in C-PCM water, in PySCF, 8 runs (38 to 46 atoms): 856 to 2,378 s each on 32 vCPUs (AMD EPYC, Intel Xeon).", "def2-TZVPD single points in PySCF, in three functionals in SMD water, 3 runs (38 atoms): 551 to 857 s each on 8 vCPUs (AMD EPYC, Intel Xeon)."]}